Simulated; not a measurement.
{"formula": "Tl3VBr7", "space_group": "C2", "property": "Bader charges", "method": {"name": "r²SCAN+U+rVV10 (U = 1 eV on V), with Bader's analysis of the density", "program": "our DFT code", "known_error": "In our tests on over 100 crystals, our DFT code's and VASP's mean charges of an element differed by 0.01 e in the median, and by about 0.3 e at most, in perchlorates, where our DFT code's match a calculation with all the electrons."}, "notes": ["Sites are numbered by element in the order of the structure's list, and are given only where an element's atoms differ by 0.05 e or more.", "A Bader charge is not an oxidation state: in a salt it's usually smaller, and in an alloy it also counts how the atoms share the space.", "Our own script averages the atoms' charges, and gives any maximum of the density on a bond between two like atoms of a non-metal or metalloid to those atoms.", "Electrons between the atoms, as in an electride, count as an atom's unless the density has a maximum there.", "The values leave out spin–orbit coupling.", "The remaining notes are on the crystal's structure and ground state.", "r²SCAN+U+rVV10 can choose the wrong magnetic order, or give one to a crystal that really has none."], "caution": "The crystal's structure or ground state is in some doubt; see the notes after the results.", "values": {"mean_charges_e": {"Tl": 0.76, "V": 1.64, "Br": -0.56}, "charges_of_unlike_sites_e": {"Br1": -0.5, "Br2": -0.56, "Br3": -0.57, "Br4": -0.57}, "mean_basin_volumes_Å3": {"Tl": 30.2, "V": 10.2, "Br": 34.2}}, "structure": {"cell": {"a": 9.19, "b": 10.564, "c": 7.167, "beta": 102.05}, "sites": [["Tl", "2a", 0, 0, 0], ["Tl", "2a", 0, 0.448, 0], ["Tl", "2b", 0, 0.6835, 0.5], ["V", "2b", 0, 0.2319, 0.5], ["Br", "2a", 0, 0.7196, 0], ["Br", "4c", 0.1599, 0.2333, 0.2429], ["Br", "4c", 0.1665, 0.4046, 0.6785], ["Br", "4c", 0.1694, 0.0659, 0.676]], "relaxed_in": "r²SCAN+U+rVV10 (U = 1 eV on V)", "starting_structure": "a calculated one from the Alexandria database"}, "ground_state": {"method": "r²SCAN+U+rVV10", "program": "our DFT code", "energy_above_hull_meV_per_atom": 63, "magnetic_order": "ferromagnetic", "kind_of_order_is_decided_in_this_method": false}, "notes_on_the_results": {"notes": ["The remaining notes are on the crystal's structure and ground state.", "The crystal's relaxation moved far from the starting structure.", "The crystal's relaxation began in space group Cm with 11 atoms in the primitive cell, and didn't keep that symmetry.", "The magnetic order is undecided, since the lowest states are too close to rank with confidence.", "The crystal comes out as a metal with its U, which suits insulators: a U favours moments, and an order of charges or orbitals that would open a gap can be missed."]}, "run_times": {"this_property": ["Our DFT code, r²SCAN+U+rVV10 single point with Bader charges (11 atoms, 320 k-points, spin-polarised): 3.6 min on 16 vCPUs (Intel Xeon)."]}}